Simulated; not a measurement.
{"formula": "LaSbO4", "space_group": "P2_1/c", "property": "point defect", "of": {"defect": "interstitial H"}, "method": {"name": "DD-RSH-CAM supercell at one k-point, with the atoms held where r²SCAN left them after a search in PBEsol, and corrected for its size", "program": "Our DFT code for the hybrid's energies, with VASP 6.6.1 for the search and the defect's orbitals, our DFT code for the band gap and the permittivities, and pydefect 0.10.1 for the correction", "known_error": "This sort of defect wasn't checked systematically, but donors' levels deeper than 0.1 eV were 0.4 eV from measured ones on average, and anion vacancies' 0.2 eV. Those checks against measurement, and any on this hybrid's levels in the notes, took its energies from VASP, and weren't repeated with our DFT code's, which are used here."}, "notes": ["Charges from +1 to −1 were calculated, in a supercell of 96 atoms whose images lie 10.8 Å apart. There, at one mean-value k-point, away from Γ, VASP relaxed eleven defect structures with PBEsol, and then, with r²SCAN, the best at each charge that the defect held. A relaxation stops, often at its first step in the second functional, once it is predicted to gain under 4 meV more in the first or 8 meV in the second, and that gain is counted. One that runs out of steps may have up to 50 meV left. The size correction (after Kumagai and Oba) uses a static permittivity of 12.4 to 18.3 by axis.", "Only its likeliest places were calculated, so a lower one may have been missed. Only the nearest neighbours are listed, so longer bonds may be left out.", "In our tests on nine oxides of Zn, Cd or main-group metals, DD-RSH-CAM's gap was always wider than the measured one, by 0.7 eV on average. So this gap may be too wide, and levels may lie nearer one edge or both than is given.", "The remaining notes are on the crystal's structure and ground state.", "The gap in r²SCAN is typically 20 to 30% too narrow, by our tests."], "caution": "Some of these results are doubtful; see the notes after them.", "structure": {"cell": {"a": 5.421, "b": 5.095, "c": 13.672, "beta": 109.52}, "sites": [["La", "4e", 0.1553, 0.1994, 0.1638], ["Sb", "4e", 0.4189, 0.2485, 0.4306], ["O", "4e", 0.0877, 0.1244, 0.333], ["O", "4e", 0.2563, 0.5638, 0.4722], ["O", "4e", 0.3632, 0.0714, 0.5552], ["O", "4e", 0.4948, 0.1045, 0.8136]], "relaxed_in": "r²SCAN", "starting_structure": "a calculated one from the Materials Project"}, "values": {"host_band_gap_eV": 6.55, "stable_charges": [1, -1], "transition_levels": [{"charges": "+1/-1", "above_valence_band_eV": 5.07, "below_conduction_band_eV": 1.48}]}, "ground_state": {"method": "r²SCAN", "program": "our DFT code", "energy_above_hull_meV_per_atom": 0, "magnetic_order": "none"}, "notes_on_the_results": {"notes": ["VASP then ran DD-RSH-CAM on five of the defect's structures and on the perfect cell, with the atoms held. Those are the states that were stable in r²SCAN or might become so, and the hybrid hasn't tested any other charge. The valence-band top is the perfect cell's highest level, moved by r²SCAN's step from its k-point to the true top, and the gap of 6.6 eV is DD-RSH-CAM's by our DFT code. These values leave out spin–orbit coupling, which hardly changes the ground state's gap. DD-RSH-CAM's share of exact exchange falls from 100% at short range to 27% at long range, which is the inverse of the crystal's electronic permittivity, and is half way between at 0.3 Å. Our DFT code then ran each of VASP's DD-RSH-CAM supercells again, with its own PAW files, starting from VASP's spins, and sought no other spin. The hybrid's energies and forces, the potentials for its size corrections and the perfect cell's levels are all our DFT code's. VASP's runs give only the shapes and heights of the defect's orbitals, which decide whether a state counts, and the atoms' shares of the spin.", "As the Fermi level rises through the gap, the defect's charge goes from +1 to −1. (+1/−1) lies 5.07 eV above the valence-band top and 1.48 eV below the conduction-band bottom. It takes more than one electron at once (negative U), and there the charge 0 lies 0.56 eV higher.", "Counting from the valence-band top, the study from r²SCAN's energies, in HSE06's gap of 5.0 eV, has (+1/−1) at 3.71 eV. That puts (+1/−1) 1.25 eV below HSE06's conduction-band bottom.", "At a charge of +1, it has 1 O at 0.99 Å. At a charge of −1, it has 1 O at 0.98 Å, and one O atom has moved 0.9 Å towards it.", "At a charge of −1, DD-RSH-CAM leaves a force of 1.2 eV/Å, net of any in the perfect cell, on an atom, so that state might gain up to some tenths of an eV by relaxing.", "In r²SCAN the lowest state at a charge of −1 came from the proton's own structure, and lies 1.17 eV below the best from the other starting structures. From +1 to that state the H stays bonded to O, and one Sb–O bond lengthens from 2.08 to 2.80 Å.", "The remaining notes are on the crystal's structure and ground state.", "Only estimates put some other structures of this formula higher, so one may still be lower. They rest partly on a stored DFT result in ABINIT's r²SCAN, shifted by a fit to the scale of our DFT code's r²SCAN, and partly on a structure that a learned potential relaxed, and DFT didn't."]}, "run_times": {"this_property": ["Our DFT code, r²SCAN DFPT permittivity and Born charges with their ground state (24 atoms, 32 k-points, further k-points of its own for the field's response): 30 s on 16 vCPUs (AMD EPYC).", "Our DFT code, RPA@r²SCAN dielectric matrix at one q-point with its ground state (24 atoms, 4 k-points, 1,485 empty bands, 150 eV screening cutoff): 75 s on 16 vCPUs (AMD EPYC).", "Our DFT code, DD-RSH-CAM single point (24 atoms, 18 k-points): 2.1 min on 16 vCPUs (AMD EPYC).", "Our DFT code, r²SCAN single point (24 atoms, 32 k-points): 17 s on 4 vCPUs (AMD EPYC).", "Our DFT code, HSE06 single point (24 atoms, 18 k-points): 1.7 min on 16 vCPUs (AMD EPYC).", "Our DFT code, r²SCAN single point with band energies (24 atoms, 60 k-points, bands at 4 k-points): 11 s on 16 vCPUs (AMD EPYC).", "Our DFT code, r²SCAN DFPT Γ-point phonons, permittivity and Born charges with their ground state (24 atoms, 32 k-points, further k-points of its own for the field's response): 80 s on 16 vCPUs (AMD EPYC).", "pydefect, finite-size charge corrections, 21 runs: 2 to 7 s each on 4 vCPUs (AMD EPYC), summing to 60 s.", "pydefect, finite-size charge corrections, 3 runs: 2 to 3 s each on 16 vCPUs, summing to 8 s.", "Our DFT code, DD-RSH-CAM single point of a supercell, 6 runs (1 k-point): from 1.9 min (97 atoms) to 4.9 min (97 atoms, spin-polarised) on 16 vCPUs (Intel Xeon), summing to 19 min.", "Its runs, timed or not, include those on the perfect crystal, and the semilocal search for the defect's structures."]}}